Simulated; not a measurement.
{"formula": "Hg3CdS4", "space_group": "I-42m", "property": "self-trapping of a carrier as a small polaron", "of": {"carrier": "hole"}, "method": {"name": "r²SCAN+rVV10 supercell at one k-point, searched from several distortions in PBEsol, with the carrier's self-interaction avoided by taking its energy from an orbital of the distorted, neutral cell and its forces from a run with a twentieth of it", "program": "VASP 6.6.1, with our DFT code for the permittivities", "known_error": "In 34 cases in oxides and halides, of which only three were free holes, it agreed with measurement on whether a carrier traps itself."}, "notes": ["The values leave out spin–orbit coupling.", "The remaining notes are on the crystal's structure and ground state.", "The ground state's two gaps alone don't show whether spin–orbit coupling has inverted the bands."], "caution": "Some of these results are doubtful; see the notes after them.", "values": {"trapping_energy_eV": 0.0}, "structure": {"cell": {"a": 5.883, "c": 11.767}, "sites": [["Hg", "2a", 0, 0, 0], ["Hg", "4d", 0, 0.5, 0.25], ["Cd", "2b", 0, 0, 0.5], ["S", "8i", 0.2484, 0.2484, 0.3758]], "relaxed_in": "r²SCAN+rVV10", "starting_structure": "a calculated one from the Alexandria database"}, "ground_state": {"method": "r²SCAN+rVV10", "program": "our DFT code", "energy_above_hull_meV_per_atom": 35, "magnetic_order": "none"}, "notes_on_the_results": {"notes": ["The supercell has 48 atoms, and its images lie 11.0 Å apart. In that cell, at one mean-value k-point, away from Γ, VASP relaxed three starting distortions with PBEsol, in which none bound the hole, and then the likeliest of them with r²SCAN+rVV10. In r²SCAN+rVV10, at that k-point, the undistorted cell's highest filled orbital is 70% on S and 26% on Hg, counting only what lies within spheres about the atoms.", "No self-trapped hole was found. From the likeliest starting structure it spread too far to count as localised in both functionals, even when the forces that it exerts on the atoms were artificially increased. So the trapping energy is given as 0. A large polaron, wider than the cell, isn't ruled out.", "A starting distortion around a single atom was calculated for S and Hg, and for no other element. The valence-band top is mixed with Hg's 5d levels, which r²SCAN+rVV10 puts too high. That favours a free hole, so a hole that would trap itself may have been missed.", "The remaining notes are on the crystal's structure and ground state.", "In r²SCAN+rVV10, a gap as narrow as this crystal's is often half the real one, or less."]}, "run_times": {"this_property": ["Our DFT code, r²SCAN single point, 2 runs (8 atoms): 7 s (200 k-points) and 10 s (75 k-points) on 4 vCPUs.", "Our DFT code, r²SCAN single point with band energies, 2 runs (8 atoms, 147 k-points): 7 s (bands at 3 k-points) and 22 s (bands at 70 k-points) on 4 vCPUs (Intel Xeon).", "Our DFT code, r²SCAN DFPT permittivity and Born charges with their ground state (8 atoms, 75 k-points): 9.1 min on 4 vCPUs (AMD EPYC).", "Our DFT code, r²SCAN DFPT Γ-point phonons with their ground state (8 atoms, 75 k-points): 7.1 min on 16 vCPUs (AMD EPYC).", "pydefect, finite-size charge corrections: 2 s on 4 vCPUs (AMD EPYC)."]}}